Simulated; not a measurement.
{"formula": "Y4Al2O9", "space_group": "P2_1/c", "property": "band gap", "method": {"name": "HSE06, without phonons or spin–orbit coupling, but for the values that name the coupling", "program": "dft"}, "notes": ["Coordinates of k are in the reciprocal axes of the conventional cell."], "values": {"band_gap_eV": 6.04, "gap_type": "indirect", "valence_top_at": "zone-boundary point k = (0.5, 0.5, 0)", "conduction_bottom_at": "Γ", "least_direct_gap_eV": 6.09, "least_direct_gap_at": "Γ", "band_gap_with_spin_orbit_eV": 6.04}, "structure": {"cell": {"a": 7.373, "b": 10.47, "c": 11.136, "beta": 108.53}, "sites": [["Y", "4e", 0.0232, 0.0956, 0.3064], ["Y", "4e", 0.1624, 0.621, 0.5845], ["Y", "4e", 0.3394, 0.1272, 0.9382], ["Y", "4e", 0.476, 0.6098, 0.2146], ["Al", "4e", 0.217, 0.1798, 0.6277], ["Al", "4e", 0.3459, 0.6777, 0.886], ["O", "4e", 0.0738, 0.2349, 0.4807], ["O", "4e", 0.0777, 0.506, 0.3932], ["O", "4e", 0.2115, 0.0171, 0.653], ["O", "4e", 0.2107, 0.7366, 0.2526], ["O", "4e", 0.2309, 0.2387, 0.2687], ["O", "4e", 0.304, 0.5185, 0.8389], ["O", "4e", 0.3628, 0.731, 0.0378], ["O", "4e", 0.4334, 0.2391, 0.6163], ["O", "4e", 0.436, 0.5074, 0.608]], "relaxed_in": "r²SCAN", "starting_structure": "a measured one from the Crystallography Open Database"}, "ground_state": {"method": "r²SCAN", "program": "dft", "energy_above_hull_meV_per_atom": 20, "band_gap_eV": 5.04, "magnetic_order": "none"}, "notes_on_the_results": {"notes": ["Spin–orbit coupling doesn't change the gap in r²SCAN on this structure, and so is taken not to change HSE06's."], "on_the_method": {"known_error": "In our tests on 19 crystals other than halides to which it gave over 6 eV, HSE06 missed the measured gap, mostly an edge of absorption, by 0.65 eV on average, and was usually too narrow."}}, "run_times": {"this_property": ["HSE06 single point with band energies (60 atoms, 6 k-points, bands at 1 k-point): 2.1 min on 32 vCPUs (Intel Xeon).", "r²SCAN+SOC single point with band energies (60 atoms, 12 k-points, with a search for the band edges over many further k-points): 52 s on 16 vCPUs (AMD EPYC).", "Together these used 83 vCPU-minutes.", "Of these, the runs added for a study of the band edges with spin–orbit coupling (methods run: r²SCAN+SOC) used 14 vCPU-minutes.", "A calculation may also rest on runs that weren't added for it."]}}